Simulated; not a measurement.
{"formula": "Ag6AuF12", "space_group": "P-1", "property": "magnetic ground state among collinear orders", "method": {"name": "r²SCAN", "program": "dft", "known_error": "On insulators without a U in our tests, it told rightly whether a magnet has a net moment or is an antiferromagnet in 124 of 135, missed measured ordered moments by 0.4 μB on average, and gave an order to 9 of 22 that really have none. Its competing phases and elements may have used one too. Put on one zero, their energies agreed within 0.13 meV per atom in nine of ten, but about one magnetic run in fifty ended in another state."}, "notes": ["The moments are spins alone, and a site's is that within a sphere whose radius is about 0.4 of its atom's shortest bond.", "A label such as Ag1 counts that element's sites, in the structure's order.", "The values with spin–orbit coupling rest on a further run, with no atom moved and the spins started along c. All the others leave it out."], "caution": "Some of these results are doubtful; see the notes after them.", "values": {"magnetic_order": "ferromagnetic", "kind_of_order_is_decided_in_this_method": false, "net_moment_μB_per_formula_unit": 1.0, "magnetisation_T": 0.04, "site_moments_μB": {"Ag1": 0.39, "Ag2": -0.14, "F1": 0.1, "F3": 0.04, "F6": 0.07}, "with_spin_orbit": {"sizes_of_spin_moments_μB": {"Ag": {"from": 0.01, "to": 0.39}}, "net_spin_moment_μB_per_formula_unit": 1.04}, "without_it_on_the_same_k_points": {"sizes_of_spin_moments_μB": {"Ag": {"from": 0.01, "to": 0.39}}, "net_spin_moment_μB_per_formula_unit": 1.0}, "list_of_orders": [{"order": "spins opposed in all of the Ag1–Ag1 pairs at 3.60 Å, all of the Ag2–Ag2 pairs at 3.73 Å, all of the Ag1–Ag1 pairs at 4.05 Å and all at 6.43 Å", "energy_meV_per_magnetic_atom": -1.0}, {"order": "spins opposed in all of the Ag1–Ag1 pairs at 3.60 Å, all of the Ag2–Ag2 pairs at 3.73 Å, none of the Ag1–Ag1 pairs at 4.05 Å and all at 6.43 Å", "energy_meV_per_magnetic_atom": -0.9}, {"order": "spins opposed in none of the Ag1–Ag1 pairs at 3.60 Å, all of the Ag2–Ag2 pairs at 3.73 Å, all of the Ag1–Ag1 pairs at 4.05 Å and all at 6.43 Å", "energy_meV_per_magnetic_atom": -0.3}, {"order": "parallel spins", "energy_meV_per_magnetic_atom": 0}]}, "structure": {"cell": {"a": 6.541, "b": 6.545, "c": 7.154, "alpha": 100.49, "beta": 102.78, "gamma": 97.16}, "sites": [["Ag", "2i", 0.1374, 0.3074, 0.5998], ["Ag", "2i", 0.311, 0.599, 0.1407], ["Ag", "2i", 0.3984, 0.8429, 0.6719], ["Au", "1a", 0, 0, 0], ["F", "2i", 0.0509, 0.8984, 0.6465], ["F", "2i", 0.0541, 0.2914, 0.9715], ["F", "2i", 0.1485, 0.5881, 0.3813], ["F", "2i", 0.305, 0.9887, 0.0739], ["F", "2i", 0.3421, 0.5429, 0.8291], ["F", "2i", 0.4165, 0.1925, 0.5821]], "relaxed_in": "r²SCAN", "starting_structure": "a calculated one from the Alexandria database"}, "ground_state": {"method": "r²SCAN", "program": "dft", "energy_above_hull_meV_per_atom": 38}, "notes_on_the_results": {"notes": ["By their coarse meshes of k-points, the list's energies can be several meV off.", "The magnetic order is undecided, since the lowest states are too close to rank with confidence. One of them has opposed spins and no net moment, and the values are for another.", "No state is clearly lower than this one, of those found from 14 collinear starts. The list's distances and energies, per magnetic atom, are from rougher runs with fewer k-points, on the structure relaxed from parallel spins. With the full k-points, and relaxed only where that promised a gain, the best other state lies 1.0 meV per magnetic atom lower. That is so slight that parallel spins are shown by convention. The list leaves out further states, from +40 up. The atoms that count as magnetic here are 1/3 of the Ag.", "Without a U, the gap in r²SCAN of a compound with moments on an open d shell can be several times too narrow."]}}